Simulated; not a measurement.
{"formula": "C12H20Cl8N2Ni3O2", "space_group": "P-1", "property": "band gap and magnetic moments under pressure", "method": {"name": "r²SCAN+rVV10, from cells of slightly less and more volume with the shape and atoms relaxed, at 0 K", "program": "dft", "known_error": "In our tests of r²SCAN on nine mostly stiff crystals without moments, the gap's dE/d ln V was on average 1.0 eV from the measured one and its dE/dP 7 meV per GPa, though a soft crystal's error per GPa can be many times that, and those tests say nothing of a magnet's slopes."}, "notes": ["Its molecules, chains or layers are only weakly bound to one another, so the modulus, and any slope per GPa, is rough.", "The remaining notes are on the crystal's structure and ground state.", "Without a U, the gap in r²SCAN+rVV10 of a compound with moments on an open d shell can be several times too narrow.", "r²SCAN+rVV10 can choose the wrong magnetic order, or give one to a crystal that really has none."], "values": {"gap_slope_with_pressure_meV_per_GPa": -53.9, "gap_slope_with_log_volume_eV": 1.01, "least_direct_gap_slope_with_log_volume_eV": 1.05, "log_moment_slope_with_log_volume": 0.0, "hydrostatic_bulk_modulus_GPa": 18.8}, "structure": {"cell": {"a": 7.533, "b": 8.318, "c": 9.391, "alpha": 85.69, "beta": 83.35, "gamma": 69.54}, "sites": [["N", "2i", 0.0603, 0.2892, 0.3056], ["H", "2i", 0.0513, 0.288, 0.1972], ["H", "2i", 0.0882, 0.2765, 0.7064], ["H", "2i", 0.2207, 0.6639, 0.3888], ["H", "2i", 0.2293, 0.6565, 0.6603], ["H", "2i", 0.2663, 0.3522, 0.9691], ["H", "2i", 0.3503, 0.2294, 0.2713], ["H", "2i", 0.353, 0.1543, 0.9559], ["H", "2i", 0.4635, 0.121, 0.6389], ["H", "2i", 0.4436, 0.3341, 0.5945], ["H", "2i", 0.4473, 0.8249, 0.5348], ["Ni", "1a", 0, 0, 0], ["Ni", "2i", 0.3804, 0.7162, 1.0028], ["C", "2i", 0.0819, 0.2805, 0.5913], ["C", "2i", 0.0929, 0.686, 0.4614], ["C", "2i", 0.1011, 0.6816, 0.6077], ["C", "2i", 0.2314, 0.2541, 0.3529], ["C", "2i", 0.2484, 0.2506, 0.4984], ["C", "2i", 0.438, 0.2176, 0.5511], ["O", "2i", 0.3611, 0.2499, 0.0057], ["Cl", "2i", 0.0712, 0.6878, 0.0058], ["Cl", "2i", 0.2263, 0.9282, 0.1737], ["Cl", "2i", 0.2743, 0.9505, 0.8292], ["Cl", "2i", 0.485, 0.4907, 0.1775]], "relaxed_in": "r²SCAN+rVV10", "starting_structure": "a measured one from the Crystallography Open Database"}, "ground_state": {"method": "r²SCAN+rVV10", "program": "dft", "energy_above_hull_meV_per_atom": 107, "band_gap_eV": 2.45, "magnetic_order": "antiferromagnetic"}, "notes_on_the_results": {"notes": ["With 2% less and more volume (steps of 0.02 in ln V), and the shape and atoms relaxed, in the same magnetic order, the pressure changes by +0.40 and −0.35 GPa, which is a bulk modulus of 18.8 GPa. Each 1% of volume changes a by 0.28%, b by 0.39% and c by 0.40%, and the angles too.", "The r²SCAN+rVV10 gap changes by −21 meV when squeezed and by +20 meV when stretched, so dE/d ln V is 1.01 eV and dE/dP is −53.9 meV per GPa.", "The least direct gap changes by −22 meV when squeezed and by +20 meV when stretched, so its dE/d ln V is 1.05 eV and its dE/dP is −55.7 meV per GPa.", "The integral of the spin density's size, which is 0.13 μB per atom, changes by 0.00% when squeezed and by +0.01% when stretched, so d ln m/d ln V is 0.00."]}, "run_times": {"this_property": ["r²SCAN+rVV10 relaxation in a fixed cell, 11 runs (94 atoms, 40 k-points, spin-polarised): from 2.5 min (3 steps) to 5.2 min (8 steps) on 16 vCPUs, summing to 36 min.", "r²SCAN+rVV10 single point with band energies, 3 runs (94 atoms, 40 k-points, spin-polarised): from 79 s (bands at 29 k-points) to 94 s (bands at 41 k-points) on 16 vCPUs (AMD EPYC), summing to 4.4 min.", "Together these used 11 vCPU-hours."]}}